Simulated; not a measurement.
{"formula": "LaCo4Sb12", "space_group": "Im-3", "property": "orbital make-up of the electronic states", "method": {"name": "r²SCAN, with Löwdin's projections of the states", "program": "our DFT code", "known_error": "In our tests on 61 crystals, our DFT code and VASP agreed within 0.05 eV on a centre and 1 point on a share nine times in ten, but another choice of orbitals often changes a share by 10 to 60% of itself, and typically moves a centre by 0.1 eV, or by 0.3 for an early metal's d and 0.7 for a metal's p."}, "notes": ["Our DFT code projects the states on free atoms' orbitals, made orthogonal by Löwdin's method, and our own script averages over energy, so counts and shares are approximate.", "A shell's centre is the mean energy of the middle 80% of its filled states, over all its element's atoms, and its marks are the means around their 10% and 90% points. Its count includes its share of the bonds, so a formally empty shell has one too.", "Energies are from the Fermi level, and states are counted down to −12 eV, or −17 for La 5d, Sb 5s and Sb 5p. A shell may have gaps between its marks, so its centre is a mean and needn't be a level. Weight in a distant band can pull a mark far out, and the centre too.", "Densities of states are of both spins, and are converged to about 5%, except beside narrow peaks and in dips. Those at the Fermi level are averaged over about 0.1 eV, so beside a steep edge they take in its tail.", "The rest of the states lies in shells that aren't named, such as most elements' outer s, or in no orbital, as between the atoms. Most metals' empty p shells aren't projected on, so their neighbours' counts and shares take in part of that weight.", "The d shell of La is wide enough to take in part of the neighbours' states, so its weight in the filled states and at the Fermi level can be too high.", "The f shell of La is empty in the free atom, so its count is mixed in from other states, and its weight in the filled states and at the Fermi level depends much on the projection.", "These states are calculated without spin–orbit coupling, which would split Sb 5p.", "The remaining notes are on the crystal's structure and ground state.", "r²SCAN puts the magnetic metals Cr, Fe and Co too low in energy beside many of their compounds, so one that has been made can seem unstable, most of all where that element is among its competing phases.", "r²SCAN can give a metal moments that are too large, or that the real one lacks, and can choose the wrong order."], "values": {"filled_shells": {"La 5d": {"electrons_per_atom": 2.2, "centre_eV": -3.76, "lower_mark_eV": null, "upper_mark_eV": -0.7}, "La 4f": {"electrons_per_atom": 0.3, "centre_eV": -1.9, "lower_mark_eV": -5.4, "upper_mark_eV": -0.4}, "Co 3d": {"electrons_per_atom": 8.0, "centre_eV": -2.17, "lower_mark_eV": -3.8, "upper_mark_eV": -1.2}, "Sb 5s": {"electrons_per_atom": 1.7, "centre_eV": -9.78, "lower_mark_eV": -12.1, "upper_mark_eV": -5.1}, "Sb 5p": {"electrons_per_atom": 3.3, "centre_eV": -3.66, "lower_mark_eV": -7.6, "upper_mark_eV": -1.4}}, "states_at_the_fermi_level_per_eV_per_atom": 0.36, "mean_states_per_eV_per_atom_in_ranges_from_the_fermi_level": {"−1.5 to 0 eV": 0.48, "−0.3 to 0 eV": 0.34, "0 to 0.3 eV": 0.42, "0 to 1.5 eV": 0.75}, "shares_at_the_fermi_level_percent": {"Sb 5p": 43, "Co 3d": 29, "Sb 5s": 12, "La 5d": 9, "La 4f": 2, "the rest": 5}, "states_at_the_fermi_level_per_eV_per_atom_of_its_element": {"La 5d": 0.58, "La 4f": 0.11, "Co 3d": 0.45, "Sb 5s": 0.062, "Sb 5p": 0.22}}, "structure": {"cell": {"a": 9.181}, "sites": [["La", "2a", 0, 0, 0], ["Co", "8c", 0.25, 0.25, 0.25], ["Sb", "24g", 0, 0.1608, 0.3362]], "relaxed_in": "r²SCAN", "starting_structure": "a calculated one from the Alexandria database"}, "ground_state": {"method": "r²SCAN", "program": "our DFT code", "energy_above_hull_meV_per_atom": 77, "magnetic_order": "ferromagnetic"}, "notes_on_the_results": {"notes": ["Part of La 5d lies far down, among the s bands, which pull its lower mark down to −9.9 eV, so that isn't given as a value.", "Within 1.5 eV of the Fermi level the density of states, per eV and atom and averaged over about 0.1 eV, is highest (1.43) at the lower end of that range. Within 1.5 eV of the Fermi level it is lowest (0.030) at −0.75 eV."]}, "run_times": {"this_property": ["Our DFT code, r²SCAN single point with density of states (17 atoms, 6×6×6 k-mesh, 10×10×10 k-mesh for the density of states, spin-polarised): 2.0 min on 16 vCPUs (Intel Xeon)."]}}